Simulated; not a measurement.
{"formula": "SrRh3Si2", "space_group": "P6/mmm", "property": "electric field gradients and quadrupole couplings", "method": {"name": "r²SCAN", "program": "dft", "known_error": "In our tests on 74 crystals, 83 quadrupole couplings of various elements lay typically 10% from the measured ones, and within 25% four times in five, though small ones can be far off."}, "notes": ["The gradients are for atoms at rest. Vzz is the tensor's principal value of largest size. A coupling is the size of eQVzz/h, for the isotope's tabulated quadrupole moment Q (Stone, IAEA, INDC(NDS)-0833, 2021)."], "caution": "Some of these results are doubtful; see the notes after them.", "values": {"sites": {"Sr": {"Vzz_1e21_V_per_m2": 7.63, "asymmetry": 0.0, "Vzz_axis": "along c (towards a neighbouring Sr)", "isotope": "87Sr", "quadrupole_coupling_size_MHz": 56.3, "highest_NQR_line_MHz": 9.38}, "Rh": {"Vzz_1e21_V_per_m2": 5.03, "asymmetry": 0.08}, "Si": {"Vzz_1e21_V_per_m2": -2.75, "asymmetry": 0.0}}}, "structure": {"cell": {"a": 5.71, "c": 3.54}, "sites": [["Sr", "1a", 0, 0, 0], ["Rh", "3g", 0.5, 0, 0.5], ["Si", "2c", "1/3", "2/3", 0]], "relaxed_in": "r²SCAN", "starting_structure": "a calculated one from the Alexandria database"}, "ground_state": {"method": "r²SCAN", "program": "dft", "energy_above_hull_meV_per_atom": 24, "magnetic_order": "none"}, "notes_on_the_results": {"notes": ["At Rh and Si, a coarser mesh of k-points may change the gradient by up to a quarter, or by 0.04 × 10²¹ V/m² where it is small.", "The remaining notes are on the crystal's structure and ground state.", "The crystal lies 24 meV per atom above another structure of this formula, one from our own calculations in space group Imma."]}, "run_times": {"this_property": ["r²SCAN single point with electric field gradients (6 atoms, 5,175 k-points): 8 s on 16 vCPUs (AMD EPYC).", "r²SCAN single point with electric field gradients (6 atoms, 2,178 k-points): 11 s on 4 vCPUs (AMD EPYC).", "Together these used 2.9 vCPU-minutes."]}}